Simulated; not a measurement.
{"formula": "BaCaGa4O8", "space_group": "Imm2", "property": "point defect", "of": {"defect": "K on Ba's site"}, "method": {"name": "r²SCAN supercell at one k-point, searched from several starting structures in PBEsol, corrected for its size, and set against HSE06's band edges", "program": "VASP 6.6.1, with our DFT code for the band edges and the permittivity, and pydefect 0.10.1 for the correction", "known_error": "Twenty-four acceptors' levels were 0.26 eV from measured ones on average, and mostly too deep, and localised holes were up to 0.8 eV too deep; formation energies were 0.5 eV off for Schottky and Frenkel pairs, nearly all in halides, and a like calculation of neutral oxygen vacancies was 0.8 eV off."}, "notes": ["Charges from +1 to −1 were calculated, in a supercell of 56 atoms whose images lie 9.7 Å apart. There, at one mean-value k-point, away from Γ, VASP relaxed nine defect structures with PBEsol, and then, with r²SCAN, the best at each charge that the defect held. A relaxation stops, often at its first step in the second functional, once it is predicted to gain under 4 meV more in the first or 8 meV in the second, and that gain is counted. One that runs out of steps may have up to 50 meV left. The size correction (after Kumagai and Oba) uses a static permittivity of 10.9 to 11.9 by axis.", "The remaining notes are on the crystal's structure and ground state.", "The gap in r²SCAN is typically 20 to 30% too narrow, by our tests."], "caution": "Some of these results are doubtful; see the notes after them.", "values": {"host_band_gap_eV": 4.93, "stable_charges": [0, -1], "further_charges_may_be_stable": true, "transition_levels": [{"charges": "0/-1", "above_valence_band_eV": 1.36, "below_conduction_band_eV": 3.57, "kind": "hole localised at the defect"}], "formation_energy_with_fermi_level_at_valence_band_top_eV": {"0": 1.42, "-1": 2.78}, "formation_energy_with_fermi_level_in_mid_gap_eV": 0.32, "growth_for_these_energies": {"favours_the_defect": "most", "chemical_potentials_from_elements_at_0_K_eV": {"K": -2.4, "Ba": -5.76}, "in_equilibrium_with": ["O₂ gas at 1000 K and 1 bar", "solid CaGa₂O₄ from the Materials Project", "solid KGa₁₁O₁₇ (structure by analogy)", "solid KGaO₂ from the Materials Project"]}, "unpaired_electrons": {"0": 1, "-1": 0}, "capture_of_a_carrier": {"charge_before": 0, "captures": "electron", "zero_phonon_line_eV": 3.57, "relaxation_energy_eV": 1.58, "mean_phonon_energy_meV": 49, "huang_rhys_factor": 32.5, "classical_barrier_to_nonradiative_capture_eV": 0.63, "emission_peak_if_radiative_eV": 1.99, "emission_width_at_300_K_eV": 0.76}}, "structure": {"cell": {"a": 8.235, "b": 9.185, "c": 5.159}, "sites": [["Ba", "2a", 0, 0, 0], ["Ca", "2b", 0, 0.5, 0.4207], ["Ga", "8e", 0.2084, 0.3325, 0.9495], ["O", "4c", 0.1925, 0, 0.5633], ["O", "4d", 0, 0.3262, 0.0786], ["O", "8e", 0.2047, 0.3345, 0.5918]], "relaxed_in": "r²SCAN", "starting_structure": "a measured one from the Crystallography Open Database"}, "ground_state": {"method": "r²SCAN", "program": "our DFT code", "energy_above_hull_meV_per_atom": 0, "magnetic_order": "none"}, "notes_on_the_results": {"notes": ["Aligned by the mean electrostatic potential, HSE06's valence-band top lies 0.77 eV below r²SCAN's, and its conduction-band bottom 0.34 eV above r²SCAN's, whose gap is 3.81 eV with the supercell's settings. Unless it is said below, a deep level stays put while those edges move, so its depth changes by that edge's shift.", "At the level (0/−1) the hole is localised on a pair of O that were 3.12 Å apart. Its energy is taken from the orbital that it empties, in the distorted cell with that orbital filled, since r²SCAN would spread it out, and moves with the valence-band top from r²SCAN to HSE06. It isn't known whether the defect can turn positive, since no starting structure put a second hole into the first one's distortion.", "At a charge of −1, it has 10 O at 2.76 to 3.46 Å, where Ba had 10 O at 2.75 to 3.31 Å. At a charge of 0 the defect has the localised hole. It is shared by two O, which close from 3.12 to 2.35 Å and hold 52% and 36% of its orbital.", "At a charge of 0 the defect can capture an electron from the conduction-band bottom, which frees 3.57 eV. The atoms then move, by 3.6 amu^½ Å in mass-weighted distance, and give 1.58 eV to phonons, so the emission peaks at 1.99 eV. Of that relaxation, 0.43 eV is the correction for the cell's size, mostly for the ions' polarisation beyond it. The motion and its forces are only those within the cell. By the forces that set off that motion, the phonons' mean energy is 49 meV, and so the Huang–Rhys factor is 32. That makes the band 0.65 eV wide at half its height in the cold, and 0.76 eV at 300 K. The two states' parabolas cross 0.63 eV up, which is the classical barrier to capture without light. Any error in HSE06's gap passes into these energies. Stiff modes rule the phonons' mean energy, so the Huang–Rhys factor is a lower bound. In our tests in GaN, this method's emission peaks were 0.15 to 0.9 eV too low.", "These further numbers aren't settled. A state at a charge of +1 isn't counted, since this method can't put a further, loosely held hole on the same footing as the trapped first one. If it is counted, then by r²SCAN's own states, at +1 and −1, without the trapped one, (+1/−1) lies 0.20 eV above the valence-band top.", "By this method a hole also traps itself in the perfect crystal, by 1.00 eV, so no more than the rest of its depth binds it to the defect.", "O₂ is taken as no richer than at 1000 K and 1 bar, and all else is at 0 K. With the Fermi level less than 2.14 eV below the conduction-band bottom its energy is below zero, so it would form until it had pushed the Fermi level back.", "Only the nearest neighbours are listed, so longer bonds may be left out. HSE06 often makes so wide a gap too narrow, by a few tenths of an eV or, in the widest, by over 2 eV, so levels may lie further from one edge or both than is given, and one just inside the true gap may be missed. The edges' error also passes into the formation energies of charged states, and of those with a shallow or localised carrier."]}, "run_times": {"this_property": ["Our DFT code, r²SCAN single point (14 atoms, 45 k-points): 12 s on 4 vCPUs (Intel Xeon).", "Our DFT code, HSE06 single point with band energies (14 atoms, 32 k-points, bands at 1 k-point): 92 s on 16 vCPUs (Intel Xeon).", "Our DFT code, r²SCAN single point with band energies (14 atoms, 144 k-points, bands at 4 k-points): 12 s on 4 vCPUs (AMD EPYC).", "Our DFT code, r²SCAN DFPT Γ-point phonons, permittivity and Born charges with their ground state (14 atoms, 45 k-points, further k-points of its own for the field's response): 32 s on 16 vCPUs (AMD EPYC).", "pydefect, finite-size charge corrections, 17 runs: 2 to 3 s each on 4 vCPUs, summing to 41 s.", "Its runs, timed or not, include those on the perfect crystal, and any on an element, but not those behind its hull of competing phases."]}}